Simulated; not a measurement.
{"property": "capture of carriers at a defect's level", "host": "monoclinic HfO₂", "formula": "HfO2", "space_group": "P2_1/c", "defect": "Y on a site of Hf next to an interstitial H", "symbol": "Y_Hf–H_i", "level": "(0/-1)", "series": ["Capture at the levels of Y_Hf–H_i in monoclinic HfO₂", "Capture at the (0/-1) level of Y_Hf in monoclinic HfO₂, alone and with a neighbouring defect", "Capture at the (0/-1) level of H_i in monoclinic HfO₂, alone and with a neighbouring defect"], "method": "Every value is calculated by DFT, and not measured, in our plane-wave PAW DFT code. Each is under its method's name: the screened hybrid HSE06; DD-r²SCAN, which is r²SCAN with a share of 1/ε∞ = 0.22 of unscreened exact exchange; the middle-range hybrid HISS; or plain r²SCAN, whose gap is too narrow. The cell has 144 sites, on r²SCAN's lattice, with one mean-value k-point and smooth cutoffs centred on 510 eV (HSE06 and HISS) and 540 eV (DD-r²SCAN and r²SCAN). Each charge's start came from a search of many sites, shapes and spins in r²SCAN and HSE06, on an earlier build. HSE06 relaxed those starts. To find two states that a downhill path joins, one charge's structure is then given the other charge and relaxed. Each method relaxed both states at those spins, and followed each along the line through the minima, with closed shells kept unpolarised. Lower electronic states were searched for at both minima's structures, and not at the other points. The points take a looser SCF tolerance than the default, which moved a test's energy by under 0.2 meV. Where the carrier leaves its orbital on the defect, the difference of the two curves is extended as a straight line. Levels have Kumagai and Oba's correction (Phys. Rev. B 89, 195205), and count from that method's own band edges. The ions beyond the cell are added, as a second vibration that a point charge displaces, to the relaxation energies, Huang–Rhys factors, light, barriers and cross-sections. Cross-sections follow Alkauskas, Yan and Van de Walle (Phys. Rev. B 90, 075202), on each method's anharmonic curves. All take HSE06's electron–phonon coupling with the bands within 26 meV of the edge, uncorrected for the cell's charge, and a point charge's Sommerfeld factor at HSE06's harmonic mean mass. That analysis is by our own code. There is no spin–orbit coupling, dispersion term, vibrational entropy or narrowing of the gap by vibrations.", "lab_check": {"result": "This kind missed most of the marks that were set before it was compared with measurements. Only its levels passed. The figures are HSE06's, mostly for Si, Ge and GaN, and no gate oxide or silicon nitride was checked.", "levels": "Passed in HSE06 and DD-r²SCAN, and missed in the other two. 55 of 57 were found, and missed by 0.13 eV on average (10% of the gap), and by up to 0.67. DD-r²SCAN's missed by 0.13, HISS's by 0.18 and r²SCAN's by 0.28. Differences within a host missed by 0.14 eV, which is 90% of their mean size, though those over 0.2 eV had the right sign in 93% of pairs. The only three in oxides (Ga₂O₃ and ZnO) were all about 0.4 eV too shallow (34 to 71% of their depth). HSE06's gaps of GaN and AlN are 8% too narrow, and the other hybrids' 5 to 16% too wide. Oxides' gaps may be further off.", "relaxation_energies": "Missed. 20 were too large by 0.17 eV on average (53% of the measured mean), as an offset and not a factor, and the other hybrids' were larger still. In GaN about 0.07 eV of that comes from how the measured ones are defined. Changes within a host were good to 28%, and those over 0.1 eV had the right sign in 96% of pairs. Ten phonon energies were 37% too low, largely as they leave out the ions beyond the cell.", "light": "Missed. All 16 energies were too low, by 0.45 eV on average (17%; DD-r²SCAN's missed by 12% and HISS's by 11%) and by up to 1.3 in ZnO, though changes over 0.2 eV within a host all had the right sign. Ten widths in GaN were within 11% on average, but their order was unreliable.", "cross_sections": "Missed badly. 30 of 44 got a value. The 16 that release under three times their relaxation energy were off by a median factor of 10, and by up to 10⁵. The other 14 were off by a median factor of about 6,000, and by up to 10¹⁰ or more, nearly all too low, as were all 7 at attractive centres.", "barriers": "Missed. The cross-sections' own had a value for only 11, which missed by 0.02 eV on average, or as much as their size. Of the 16 classical barriers on the curves, 8 were under 0.1 eV, and the rest were 0.12 to 2.3 eV. So a high barrier or a small cross-section here doesn't show that the real capture is slow."}, "known_error": "A random sample, of 69 levels of 25 defects, was repeated in HSE06 in a cell about twice as large, at one k-point. In gaps over 2 eV the levels moved by 0.3% of the gap on average, the relaxation energies by 1.5% of their mean and the barriers by 5% of theirs. In narrower gaps those were 1.3%, 7% and 27%, the last mostly in a few cases. Cross-sections typically moved under twofold, but at worst by over 10⁵ (in Ge). By the later, fuller set of those repeats, about one in nine distances between the minima, and one in seven Huang–Rhys factors, moved by 10% or more. Searching 26 crossings in all coordinates changed their barriers by about 20% of their mean, and lowered 5 by over 0.1 eV. In a small cell, VASP's HSE06 repeated 172 sums of the two relaxation energies to 0.3% of their mean in the wider gaps, and to 0.5% in the narrower. In one more it ended in another electronic state, and was 55% higher. A barrier that rests on an extended curve is rough. Searching 61 defects again, with three times the random moves, found a lower state at 7 of their 183 stable charges (4%).", "definitions": "Q is the mass-weighted distance along the straight line from the higher charge's minimum (x = 0) to the lower's (x = 1). A charge's relaxation energy is its energy at the other's structure above its own minimum. Its phonon energy is from the cell's curvature along Q about that minimum, and its Huang–Rhys factor counts the phonons in its relaxation. A barrier on the curves is the least classical energy at which the two states meet, with the carrier at its band's edge. Tunnelling or a crossing off the line can make a real activation energy far lower, and a repulsive centre's field adds to it. Marcus's is (released − λ)²/4λ, for the mean relaxation energy λ, where the two are within twofold. A capture is inverted if it releases more than the final charge's relaxation energy. Light's energies are vertical ones, between the level and that band's edge. They're given where they lie in the gap and both charges keep the carrier on the defect, and don't show that it glows. A width is at half height, for a Gaussian. It takes one vibration along the line for all those in the cell, and so is narrower than they would give wherever soft and stiff ones both take part. A cross-section is for direct capture by many phonons alone, into one final structure, and is the coefficient over √(3kT/m), with the density-of-states mass. It leaves out capture through excited or hydrogen-like states, other vibrations, Auger capture and light, so a real one can be far larger. The carrier is taken to be in its band, though many oxides trap holes by themselves. A host's atom between the sites, with an empty site beside it, has sometimes just swung aside by about 1 Å, with its bonds whole. A small v is a vacancy.", "notes_with_values_in_HSE06_unless_they_name_another_method": ["In this host HSE06 traps a hole with no defect, about 0.11 eV from its band's edge. So a defect binds one only by as much as its level is deeper than that.", "Some of these results are doubtful; see the notes after them."], "band_gap_eV": {"HSE06": 5.72, "DD-r²SCAN": 6.58, "HISS": 6.58, "r²SCAN": 4.59}, "level_above_valence_band_eV": {"HSE06": 5.59, "DD-r²SCAN": 6.11, "HISS": 6.35, "r²SCAN": 4.73}, "distance_between_the_minima_u½Å": {"HSE06": 2.34, "DD-r²SCAN": 2.5, "HISS": 2.48, "r²SCAN": 2.05}, "longest_move_of_an_atom_Å": {"HSE06": 0.19, "DD-r²SCAN": 0.2, "HISS": 0.2, "r²SCAN": 0.17}, "part_of_each_relaxation_energy_from_ions_beyond_the_cell_eV": 0.28, "states": [{"charge": 0, "net_spin_μB": 0, "structure_in_HSE06": "One H lies between the sites, with 1 O at 0.97 Å. One Y lies on a 7-fold site of Hf, with 7 O at 2.15 to 2.35 Å and 1 H at 2.71 Å. Those two atoms are 2.71 Å apart.", "relaxation_energy_eV": {"HSE06": 1.02, "DD-r²SCAN": 1.12, "HISS": 1.14, "r²SCAN": 0.83}, "phonon_energy_meV": {"HSE06": 33, "DD-r²SCAN": 33, "HISS": 34, "r²SCAN": 33}, "Huang_Rhys_factor": {"HSE06": 26.0, "DD-r²SCAN": 29.0, "HISS": 29.0, "r²SCAN": 20.0}}, {"charge": -1, "net_spin_μB": 1, "structure_in_HSE06": "One H lies between the sites, with 1 O at 0.98 Å. One Y lies on a 7-fold site of Hf, with 7 O at 2.15 to 2.34 Å and 1 H at 2.72 Å. Those two atoms are 2.72 Å apart.", "relaxation_is_a_rough_one_from_an_extended_curve_in": "HSE06, DD-r²SCAN, HISS and r²SCAN", "relaxation_energy_eV": {"HSE06": 0.78, "DD-r²SCAN": 0.9, "HISS": 0.93, "r²SCAN": 0.66}, "phonon_energy_meV": {"HSE06": 29, "DD-r²SCAN": 31, "HISS": 31, "r²SCAN": 24}, "Huang_Rhys_factor": {"HSE06": 20.0, "DD-r²SCAN": 24.0, "HISS": 24.0, "r²SCAN": 20.0}}], "electron_capture": {"reaction": "Y_Hf–H_i(0) + e⁻ → Y_Hf–H_i(-1)", "centre": "neutral", "energy_released_eV": {"HSE06": 0.13, "DD-r²SCAN": 0.47, "HISS": 0.22, "r²SCAN": -0.14}, "barrier_rests_on_an_extended_curve_in": "HSE06, DD-r²SCAN, HISS and r²SCAN", "barrier_on_the_curves_eV": {"DD-r²SCAN": 0.06}, "Marcus's_barrier_eV": {"HSE06": 0.17, "DD-r²SCAN": 0.07, "HISS": 0.16, "r²SCAN": 0.27}, "absorbed_light_that_frees_the_carrier_eV": {"HSE06": 1.14, "DD-r²SCAN": 1.59, "HISS": 1.36, "r²SCAN": 0.69}, "direct_multiphonon_cross_section_at_300_K_cm²": {"HSE06": 5.3e-16, "DD-r²SCAN": 2.2e-14, "HISS": 6.6e-16, "r²SCAN": 4.1e-18}, "its_range_among_the_hybrids_in_decades": 1.6, "in_HSE06": {"coupling_eV_per_u½Å": 0.099, "coupling_taken_at": "Y_Hf–H_i(-1)", "Sommerfeld_factor_at_300_K": 1.0, "coefficient_at_300_K_cm³_per_s": 4.9e-09, "cross_section_cm²": {"150 K": 6.1e-17, "450 K": 1.5e-15}, "its_activation_energy_near_300_K_eV": 0.08}}, "hole_capture": {"reaction": "Y_Hf–H_i(-1) + h⁺ → Y_Hf–H_i(0)", "centre": "attractive", "energy_released_eV": {"HSE06": 5.59, "DD-r²SCAN": 6.11, "HISS": 6.35, "r²SCAN": 4.73}, "barrier_on_the_curves_eV": {"HSE06": "over 2.5", "DD-r²SCAN": "over 2.5", "HISS": "over 2.5", "r²SCAN": "over 2.5"}, "Marcus's_barrier_eV": {"HSE06": "over 2.5", "DD-r²SCAN": "over 2.5", "HISS": "over 2.5", "r²SCAN": "over 2.5"}, "emitted_light_eV": {"HSE06": 4.58, "DD-r²SCAN": 4.99, "HISS": 5.21, "r²SCAN": 3.9}, "its_width_at_0_K_eV": {"HSE06": 0.54, "DD-r²SCAN": 0.55, "HISS": 0.56, "r²SCAN": 0.52}, "doubts_on_the_cross_section": "In HSE06 the capture releases over three times its relaxation energy, where one vibration gives far too little, and other routes usually take over. An attractive centre often captures much faster through its hydrogen-like states.", "direct_multiphonon_cross_section_at_300_K_cm²": {"HSE06": "under 1e-24", "DD-r²SCAN": "under 1e-24", "HISS": "under 1e-24", "r²SCAN": "under 1e-24"}, "in_HSE06": {"coupling_eV_per_u½Å": 0.0099, "coupling_taken_at": "Y_Hf–H_i(-1)", "Sommerfeld_factor_at_300_K": 15.0}}, "agreement_between_methods": {"the_level_lies": {"in the gap's upper half": "HSE06, DD-r²SCAN and HISS", "outside the gap": "r²SCAN"}, "the_lower_barrier_on_the_curves_is": {"the electron's": "HSE06, DD-r²SCAN, HISS and r²SCAN"}, "the_electron's_capture_is": {"not inverted": "HSE06, DD-r²SCAN, HISS and r²SCAN"}, "the_hole's_capture_is": {"inverted": "HSE06, DD-r²SCAN, HISS and r²SCAN"}, "range_of_λ_among_the_hybrids_as_percent_of_its_mean": 14}, "atoms_in_HSE06": {"orbital_that_takes_the_carrier": "By Löwdin's projections at x = 0.5 and one k-point, which can make like atoms differ, it has 32% on Hf1 (mostly d), 16% on Hf4 (mostly d), 7% on Hf3 (mostly d) and 6% on Hf5 (mostly d), and 18% on the half of the atoms that is furthest from the defect.", "bonds_and_near_distances_that_change_most_Å_from_0_to_-1": ["Hf1–Hf4 3.34 → 3.19", "Hf5–O13 2.259 → 2.118", "Hf1–O11 2.126 → 2.216", "O13–Hf1 2.071 → 2.137", "O12–Hf1 2.179 → 2.239", "Hf4–O15 2.021 → 2.073", "O14–Hf4 2.110 → 2.156"], "columns": "atom | place at x = 0, in Å from the defect's middle | move to x = 1, in Å | moments at x = 0 and 1, in μB | Bader charges likewise", "nearest_atoms": ["H1 | -0.40 -1.29 0.06 | -0.05 -0.03 -0.03 | 0.00 0.01 | 0.60 0.60", "Y1 | 0.40 1.29 -0.06 | -0.02 -0.02 0.01 | 0.00 0.00 | 2.26 2.26", "O1 | -0.78 -0.55 0.55 | -0.01 -0.02 0.00 | 0.00 0.01 | -1.34 -1.34", "O2 | -1.38 -2.88 -0.32 | 0.08 0.03 -0.06 | 0.00 0.03 | -1.38 -1.38", "O3 | -1.51 2.25 -0.33 | -0.01 0.00 0.00 | 0.00 0.00 | -1.37 -1.37", "O4 | 1.08 2.76 1.44 | -0.01 -0.01 0.00 | 0.00 0.00 | -1.41 -1.42", "O5 | 1.52 2.82 -1.28 | -0.01 0.00 0.01 | 0.00 0.00 | -1.41 -1.41", "O6 | 0.98 -2.52 1.36 | 0.01 -0.01 0.00 | 0.00 0.00 | -1.42 -1.42", "O7 | -0.42 0.52 -2.04 | 0.00 0.00 0.00 | 0.00 0.00 | -1.36 -1.37", "O8 | 2.00 0.03 -1.09 | -0.01 0.00 0.00 | 0.00 0.00 | -1.42 -1.42", "Hf1 | -2.71 -1.46 0.40 | -0.02 -0.09 0.04 | 0.00 0.34 | 2.76 2.49", "O9 | 1.48 0.11 1.65 | 0.00 0.00 0.00 | 0.00 0.00 | -1.42 -1.42", "O10 | 1.40 -2.44 -1.24 | 0.02 0.00 -0.01 | 0.00 0.00 | -1.42 -1.42", "Hf2 | -0.06 -1.01 2.62 | -0.01 0.00 -0.01 | 0.00 0.01 | 2.77 2.76", "O11 | -3.22 0.04 -1.02 | -0.01 -0.01 -0.01 | 0.00 0.01 | -1.41 -1.41", "O12 | -3.61 0.13 1.58 | -0.02 0.02 0.01 | 0.00 0.01 | -1.41 -1.41", "O13 | -4.17 -2.55 1.38 | -0.17 0.04 0.09 | 0.00 0.06 | -1.40 -1.45", "Hf3 | -2.98 -3.57 3.01 | -0.02 0.00 -0.02 | 0.00 0.09 | 2.77 2.72", "Hf4 | -4.80 -4.03 -0.05 | 0.07 0.04 0.02 | 0.00 0.19 | 2.76 2.64", "Hf5 | -5.22 -0.96 2.58 | 0.00 0.01 0.01 | 0.00 0.04 | 2.77 2.75", "O14 | -5.52 -4.64 -1.94 | 0.01 0.00 0.01 | 0.00 0.00 | -1.36 -1.37", "O15 | -5.94 -5.53 0.67 | 0.02 0.01 0.00 | 0.00 0.00 | -1.36 -1.36"]}, "curves_in_HSE06": {"columns": "x | Q in u½Å | the cell's energy in eV above its own minimum, of Y_Hf–H_i(0) | of Y_Hf–H_i(-1). Brackets mark a point that the curve leaves out, as one charge's electrons are changing their state there or before it, and a dash one that wasn't obtained.", "points": ["-1.93 | -4.52 | 2.599 | (2.763)", "-1.41 | -3.30 | 1.398 | (1.590)", "-0.92 | -2.15 | 0.597 | (0.814)", "-0.44 | -1.03 | 0.138 | (0.371)", "0.00 | 0.00 | 0.000 | (0.226)", "0.25 | 0.59 | 0.045 | (0.199)", "0.50 | 1.17 | 0.181 | 0.117", "0.75 | 1.76 | 0.410 | 0.033", "1.00 | 2.34 | 0.731 | 0.000", "1.53 | 3.58 | 1.722 | 0.176", "1.96 | 4.59 | 2.851 | 0.617", "2.42 | 5.66 | 4.366 | 1.411", "2.89 | 6.77 | 6.275 | 2.608"]}, "host_crystal": {"primitive_cell_Å": ["5.1136 0.0000 -0.0068", "0.0000 5.1816 0.0000", "-0.8647 0.0000 5.2237"], "supercell_matrix": [[-1, 2, -1], [1, 2, 1], [2, -1, -1]], "nearest_image_Å": 12.4, "means_over_directions_in_r²SCAN": {"optical_permittivity": 4.55, "static_permittivity": 17.6, "mean_longitudinal_optical_phonon_meV": 83}, "masses_of_one_band_and_valley_in_HSE06": {"electron": {"density_of_states": 1.6, "harmonic_mean": 1.3}, "hole": {"density_of_states": 3.1, "harmonic_mean": 2.7}}}, "notes_on_the_results": {"notes_with_values_in_HSE06_unless_they_name_another_method": ["Y_Hf–H_i(-1) is never the lowest charge (a negative U), by at least 1.28 eV: 0 and -2 are equal at 4.31 eV from the valence band's edge.", "In r²SCAN the level lies outside the gap, so one of the two charges would give up its carrier to a band."]}, "run_times": ["HSE06 relaxation and search for lower electronic states in our DFT code, 3 runs (145 atoms): 29 to 42 s each on one H100.", "HSE06 in our DFT code: both charges' relaxations, the points of both curves, and the searches for lower electronic states (145 atoms): 235 s on one H100.", "HSE06 relaxation of the perfect supercell, and band edges in the primitive cell, in our DFT code (144 atoms): 19 s on one H200.", "HSE06 electron–phonon couplings with the band edges in our DFT code (145 atoms): 117 s on one H100.", "DD-r²SCAN in our DFT code: both charges' relaxations, the points of both curves, and the searches for lower electronic states (145 atoms): 282 s on one H100.", "DD-r²SCAN relaxation of the perfect supercell, and band edges in the primitive cell, in our DFT code (144 atoms): 17 s on one H200.", "HISS in our DFT code: both charges' relaxations, the points of both curves, and the searches for lower electronic states (145 atoms): 289 s on one H100.", "HISS relaxation of the perfect supercell, and band edges in the primitive cell, in our DFT code (144 atoms): 49 s on one H200.", "r²SCAN in our DFT code: both charges' relaxations, the points of both curves, and the searches for lower electronic states (145 atoms): 1,236 s on 32 vCPUs (Intel Xeon 6975P-C).", "r²SCAN relaxation of the perfect supercell, and band edges in the primitive cell, in our DFT code (144 atoms): 20 s on 32 vCPUs (AMD EPYC)."]}